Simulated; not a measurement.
{"formula": "Cs3MnZr7Cl20", "space_group": "R-3c", "property": "refractive index and optical absorption", "method": {"name": "r²SCAN+rVV10 by independent particles, moved to HSE06's gap, without excitons, local fields, phonons or spin–orbit coupling", "program": "dft", "known_error": "In our tests on 54 crystals with direct gaps over 1.2 eV, it missed the refractive index measured below the gap by 3% on average, while Abbe numbers were about a quarter too high, and absorption near the edge was often only half the measured."}, "notes": ["The onsets share the error of HSE06's gap. In our tests on eight compounds of Cr, Fe, Co or Ni without moments, HSE06's gap was always wider than the measured one, by 0.5 to 2.3 eV, about as much as it lay above plain r²SCAN's.", "The remaining notes are on the crystal's structure and ground state.", "The gap of a halide in r²SCAN+rVV10 is typically 25 to 35% too narrow, by our tests."], "caution": "Some of these results are doubtful; see the notes after them.", "values": {"refractive_index_at_long_wavelengths": 2.12, "electronic_permittivity": 4.51, "refractive_index_at_589_nm": 2.27, "refractive_index_at_589_nm_by_polarisation": {"across c": 2.27, "along c": 2.28}, "birefringence_at_long_wavelengths": 0.015, "birefringence_at_589_nm": 0.016, "abbe_number": null, "onset_of_direct_absorption_at_1_per_μm_eV": 2.63, "onset_above_band_gap_eV": 0.64, "onset_of_direct_absorption_at_10_per_μm_eV": 3.39, "direct_absorption_at_589_nm_per_μm": 0.22, "efficiency_of_an_ideal_solar_cell_0.5_μm_thick_by_direct_absorption_percent": 9.4}, "structure": {"cell": {"a": 12.791, "c": 35.066}, "sites": [["Cs", "18d", 0.5, 0, 0], ["Mn", "6b", 0, 0, 0], ["Zr", "6a", 0, 0, 0.25], ["Zr", "36f", 0.0032, 0.1547, 0.0399], ["Cl", "12c", 0, 0, 0.1798], ["Cl", "18e", 0.1856, 0, 0.25], ["Cl", "18e", 0.6611, 0, 0.25], ["Cl", "36f", 0.0033, 0.1648, 0.9149], ["Cl", "36f", 0.0044, 0.4973, 0.1667]], "relaxed_in": "r²SCAN+rVV10", "starting_structure": "a calculated one from the Materials Project"}, "ground_state": {"method": "r²SCAN+rVV10", "program": "dft", "energy_above_hull_meV_per_atom": 3, "magnetic_order": "none"}, "notes_on_the_results": {"notes": ["Every transition is moved up by 0.61 eV, which makes the least direct gap 1.99 eV, as in HSE06. That is also its band gap.", "The transition across r²SCAN+rVV10's least direct gap, at Γ, is forbidden or nearly so: its Kane energy 2|p|²/m is under 0.01 eV. The first transition at that point whose mean Kane energy is 1 eV or more lies 1.36 eV higher.", "Direct absorption that is under 1 per μm, but can still matter in a thick piece, begins at the least direct gap of 1.99 eV.", "The polarisations' onsets lie close together: their spread, from where one reaches 1 per μm to where all do, is 0.01 eV.", "Up to 9 eV, the mean ε₂, smoothed by 0.1 eV, has 5 peaks, of which the lowest in energy and the most prominent are 0.48 at 2.9 eV, 4.1 at 3.5 eV, 12 at 4.4 eV and 4.0 at 6.4 eV.", "Light of 589 nm lies above the direct gap, so the index there is the real part of a complex one, which we haven't tested and which can change fast with the wavelength. The mean index rises by 0.1489 from 656 to 486 nm, for an Abbe number of 8.5, which doesn't count, since the crystal absorbs at or near those wavelengths.", "Sunlight (AM1.5G) offers 14.7 mA/cm² above the band gap of 1.99 eV, of which a film 500 nm thick on a mirror, with no reflection at its front, absorbs 6.1. With only the radiative loss of a perfect absorber with that gap, a film's efficiency would be 9.4%."]}, "run_times": {"this_property": ["HSE06 single point with band energies (62 atoms, 4 k-points, bands at 2 k-points): 46 s on 32 vCPUs (AMD EPYC).", "r²SCAN+rVV10 single point with independent-particle optics (62 atoms, 16 k-points, 641 bands, k·p interpolation between the k-points): 2.7 min on 16 vCPUs (Intel Xeon).", "r²SCAN+rVV10 single point with independent-particle optics (62 atoms, 16 k-points, 1 k-point for the optics, 173 empty bands): 62 s on 16 vCPUs (AMD EPYC).", "Together these used 85 vCPU-minutes."]}}